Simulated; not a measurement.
{"formula": "CaAu6Sb2", "space_group": "C2/m", "property": "Mössbauer parameters", "of": {"nucleus": "121Sb"}, "method": {"name": "r²SCAN", "program": "dft", "known_error": "In our tests its isomer shifts missed 16 measured ones by 0.5 mm/s on average, and its quadrupole couplings missed 83 measured ones of various elements, three of them Sb's, by 10% in the median."}, "notes": ["The parameters are for atoms at rest. Velocities are for the γ ray of 37.13 keV. The coupling is eQVzz, for the ground level's tabulated quadrupole moment Q of −543 mb (Stone, IAEA, INDC(NDS)-0833, 2021).", "The isomer shift is against InSb, from the density at the nucleus by a straight line that is fitted to the measured shifts of 16 sites. In our tests that line put InSb itself at +0.47 mm/s, and not at zero. How well it ranks similar crystals hasn't been tested.", "Spin–orbit coupling is left out, which can move the gradients at and beside Au and Sb. In our tests it moved some heavy elements' by next to nothing, and Bi's in Bi₂Se₃ by over half."], "values": {"sites": {"Sb": {"isomer_shift_mm_per_s": -1.36, "quadrupole_coupling_mm_per_s": -3.74, "Vzz_1e21_V_per_m2": 8.53, "asymmetry": 0.8, "Vzz_axis": "at 55° to its shortest bond (to Au)"}}}, "structure": {"cell": {"a": 7.602, "b": 13.815, "c": 4.35, "beta": 116.77}, "sites": [["Ca", "2a", 0, 0, 0], ["Au", "4i", 0.3245, 0, 0.6833], ["Au", "8j", 0.1929, 0.172, 0.7742], ["Sb", "4h", 0, 0.3474, 0.5]], "relaxed_in": "r²SCAN", "starting_structure": "a calculated one from the Alexandria database"}, "ground_state": {"method": "r²SCAN", "program": "dft", "energy_above_hull_meV_per_atom": 97, "magnetic_order": "none"}, "notes_on_the_results": {"notes": ["By Löwdin's projections, Sb's valence shell holds 1.82 s and 3.63 p electrons, of which the p orbital along the axis of Vzz holds 1.15 electrons, and the two across it 1.24 each on average. These counts move charge from anions to cations, so they compare only between sites with like neighbours, and to about 0.03 electron. In our tests an imbalance of under 0.2 electron followed the gradient poorly. In a few test crystals an s electron was worth about −19 mm/s of shift, and a p electron +1."]}, "run_times": {"this_property": ["r²SCAN single point with electric field gradients, 2 runs (9 atoms): 18 s (975 k-points) and 30 s (2,100 k-points) on 16 vCPUs (AMD EPYC).", "r²SCAN single point (9 atoms, 468 k-points): 75 s on 16 vCPUs (Intel Xeon).", "Together these used 33 vCPU-minutes."]}}